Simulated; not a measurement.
{"formula": "CsCuS", "space_group": "Cmcm", "property": "lattice thermal conductivity", "of": {"temperature_K": 600}, "method": {"name": "the phonons' Boltzmann equation with three-phonon, four-phonon and isotope scattering, and wave-like tunnelling between branches, on forces from r²SCAN+rVV10", "program": "The DFT code, phono3py 4.13 and FourPhonon 1.3, with our own scripts for the force constants", "known_error": "In our tests near 300 K, some in PBEsol, crystals that were too anharmonic for this method or had imaginary modes came out at 0.3 to 4 times the measured value."}, "notes": ["The crystal is taken as perfectly ordered, and any mixing of its elements on one kind of site, as in a solid solution, would usually lower the conductivity, and greatly if their masses differ widely.", "Wavevectors q are in the reciprocal axes of the conventional cell. After ≡ comes the shortest equivalent one.", "The remaining notes are on the crystal's structure and ground state.", "r²SCAN+rVV10 puts Cu's and Ag's filled d levels too high, so such a compound's gap is typically 0.6 to 1.1 eV too narrow, and can close."], "caution": "Some of these results are doubtful; see the notes after them.", "structure": {"cell": {"a": 5.242, "b": 14.818, "c": 5.039}, "sites": [["Cs", "4c", 0, 0.3519, 0.25], ["Cu", "4a", 0, 0, 0], ["S", "4c", 0, 0.117, 0.25]], "relaxed_in": "r²SCAN+rVV10", "starting_structure": "a calculated one from the Alexandria database"}, "values": {"conductivity_W_per_m_K": null}, "ground_state": {"method": "r²SCAN+rVV10", "program": "dft", "energy_above_hull_meV_per_atom": 0, "magnetic_order": "none"}, "notes_on_the_results": {"notes": ["The conductivity isn't settled, since in displacements as large as thermal motion's at 600 K the cubic forces are 37.2% of the harmonic ones, and we trust force constants of the lattice at rest only up to 30%. The fitted force constants give no imaginary phonon.", "Its phonons' widths are on average 12.2% of their frequencies, where we trust this perturbation theory only up to 8%. Without four-phonon scattering, whose calculated rates are unsure once they are so high, the mean width would be 7.0%. The solution itself came to 0.53 W/(m K), as a mean over directions. That and the figures below may be far off, and count as no values. In our tests, crystals that were too anharmonic mostly came out at 0.4 to 0.9 times their measured conductivities, but CuI at 4 times. The force constants were fitted to the forces in 156 randomly displaced supercells, with Born charges found by perturbation theory with r²SCAN.", "By direction, the solution came to 0.36 W/(m K) along a, 0.43 along b and 0.80 along c.", "The heat capacity is 1.25 MJ/(m³ K). In displacements as large as classical thermal motion's, the cubic forces are 37% of the harmonic ones. The strongest bonds set that figure, which says little of a loosely held atom. Over all the modes, most of which carry little heat, the phonons' widths are on average 12.2% of their frequencies, and would be 7.0% without four-phonon scattering. Four-phonon collisions make 29% of the scattering of those that carry the heat.", "Half of the heat is carried by phonons below 28 cm⁻¹, and nine tenths below 259, in a spectrum that reaches 438 and whose widest gap runs from 180 to 257. Half is carried by free paths of over 4.6 nm, in modes that hold 2.1% of the heat capacity. Half is carried by phonons that are faster than 1.5 km/s, and half by those that live longer than 2.8 ps. These medians follow whichever modes still carry the heat, so more scattering can raise them. Those figures are of the mean over directions. In the worst one, half of the heat is carried by modes that hold 0.52% of the heat capacity, and the carriers' velocities have a median component that way of 1.0 km/s, and their lifetimes a median of 5.9 ps. In the best, those are 3.9%, 1.5 km/s and 1.4 ps.", "By frequency, in steps of 50 cm⁻¹ from zero, the shares of the heat are 71, 11, 6, 2, 0, 4 and 3%, with 3% above 350. By branch, counted from the lowest at each wavevector, the first 6 carry 29, 22, 17, 3, 3 and 2%, and the other 12 together 24%.", "These are the 8 modes with the largest shares of the heat on this mesh of 1,950 wavevectors, each with its number of equivalent wavevectors, its frequency, speed and lifetime, and their joint share: branch 3 at q = (1/13, 0, 0), ×2, 12 cm⁻¹, 2.4 km/s, 32 ps, 1.9%; branch 3 at q = (1/13, 1/5, 0), ×4, 17 cm⁻¹, 2.7 km/s, 15 ps, 1.8%; branch 3 at q = (0, 1/5, 1/15), ×4, 17 cm⁻¹, 2.7 km/s, 15 ps, 1.7%; branch 1 at q = (1/13, 0, 0), ×2, 5 cm⁻¹, 0.98 km/s, 160 ps, 1.6%; branch 3 at q = (0, 0, 1/15), ×2, 14 cm⁻¹, 3.1 km/s, 17 ps, 1.5%; branch 1 at q = (0, 1/5, 0), ×2, 4 cm⁻¹, 0.86 km/s, 210 ps, 1.4%; branch 3 at q = (0, 1/5, 0), ×2, 14 cm⁻¹, 3.1 km/s, 14 ps, 1.3%; branch 2 at q = (1/13, 1/5, 1/15), ×8, 13 cm⁻¹, 1.7 km/s, 14 ps, 1.2%. The modes nearest Γ also stand for the longer waves that the mesh misses, so their shares, and those of the lowest frequencies, depend on the mesh. The four-phonon rates are sampled at random, so the lifetime and share of a mode that is scattered mostly that way can be far off.", "It would be 48% higher without four-phonon scattering, the same with one isotope of each element, and 2% lower by relaxation times, which treat every collision as resisting the flow. Tunnelling between modes gives 19% of it, or 0.10 W/(m K), which is left out of the shares of the heat above. Our own correction for the longest sound waves, which phono3py's mesh samples poorly, gives 7% of the conductivity. In grains of 100 nm, whose walls scatter every phonon, it is 0.47 W/(m K), or 89% as much. That includes 0.10 W/(m K) of tunnelling, which was calculated again with the walls' scattering added to the modes' widths. Of the heat in those grains, tunnelling aside, half is carried below 32 cm⁻¹ and nine tenths below 273, and the lowest three branches carry 64%. With tunnelling, the conductivity within such a grain is 0.31 W/(m K) along a, 0.38 along b and 0.74 along c. Tunnelling isn't calculated again for the mean values without four-phonon scattering and with one isotope of each element, but is held at 0.10 W/(m K).", "By the fitted force constants, the lowest optical mode at Γ is 31 cm⁻¹, moving the atoms mostly along a, with 62% of its kinetic energy on Cs and 38% on S; and the lowest mode of the waves that double the cell, at the zone-boundary point q = (1, 0, 0) ≡ (0, 1, 0), is 13 cm⁻¹, moving the atoms mostly along c, with 53% of its kinetic energy on Cs, 31% on Cu and 16% on S. Under 40 cm⁻¹ the fit can be off by tens of cm⁻¹, and can hide a weak instability. A mode can be low because its atoms are heavy, so these shares needn't show which atom is held most loosely.", "At 600 K its phonons are strongly damped. Heat then also shifts their frequencies, which is left out, and can change the value by a third or more.", "A separate calculation of its harmonic spectrum, by frozen waves, found no imaginary mode at its own wavevectors.", "The remaining notes are on the crystal's structure and ground state.", "Only estimates put some other structures of this formula higher, so one may still be lower. They rest partly on a stored DFT result in the DFT code's r²SCAN, shifted by a fit to the scale of the DFT code's r²SCAN+rVV10, and partly on structures that a learned potential relaxed, and DFT didn't."]}, "run_times": {"this_property": ["Drawing of randomly displaced supercells: 1 s on 4 vCPUs (AMD EPYC).", "r²SCAN+rVV10 single point, 98 runs: from 5 s (30 atoms, 8 k-points) to 26 s (30 atoms, 16 k-points) on 16 vCPUs, summing to 20 min.", "r²SCAN+rVV10 single point, 62 runs: from 17 s (18 atoms, 12 k-points) to 56 s (18 atoms, 18 k-points) on 4 vCPUs (Intel Xeon), summing to 31 min.", "r²SCAN DFPT permittivity and Born charges with their ground state (6 atoms, 72 k-points, 384-point k-mesh for the density and further k-points of its own for the field's response): 2.0 min on 4 vCPUs (Intel Xeon).", "phono3py and FourPhonon, phonon Boltzmann transport with three-phonon scattering and randomly sampled four-phonon processes, after a fit of force constants to given forces (6 atoms, 1,950 three-phonon q-points): 4.1 min on 16 vCPUs (AMD EPYC).", "Together these used 8.7 vCPU-hours."]}}